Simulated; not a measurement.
{"formula": "Fr2LiTlBr6", "space_group": "Fm-3m", "property": "relaxed structure and formation energy", "method": {"name": "r²SCAN+rVV10", "program": "dft", "known_error": "On compounds with a large volume per atom in our tests, it missed measured formation enthalpies by 0.06 eV per atom and volumes by 1.7% on average."}, "notes": ["A learned potential took the relaxation's first steps, and DFT finished it. No distortion of lower symmetry was looked for, except any that an order of spins or orbitals brings, so the crystal may be unstable against one.", "The values with spin–orbit coupling rest on a further run, with no atom moved. All the others leave it out.", "The hull is built from a list of measured and predicted phases of these elements, in the same method. Most of those were relaxed by a learned potential and then loosely by DFT, which in a few left the potential's cell as it was.", "Our list of phases has no other structure of this formula, so none was compared.", "Nearly all the compounds of Fr from which the hull is built are copies of like elements' compounds, so a missing competing phase is likelier than usual.", "Francium has no stable isotope, so this crystal is radioactive."], "caution": "Some of these results are doubtful; see the notes after them.", "structure": {"cell": {"a": 10.98}, "sites": [["Fr", "8c", 0.25, 0.25, 0.25], ["Li", "4a", 0, 0, 0], ["Tl", "4b", 0.5, 0.5, 0.5], ["Br", "24e", 0.249, 0, 0]], "relaxed_in": "r²SCAN+rVV10", "before_relaxation": {"source": "a guess, made by putting other elements into another crystal's structure, with its cell estimated from like compounds, by learned potentials and a fit to DFT's volumes", "space_group": "Fm-3m", "cell": {"a": 11.126}, "sites": [["Fr", "8c", 0.25, 0.25, 0.25], ["Li", "4a", 0, 0, 0], ["Tl", "4b", 0.5, 0.5, 0.5], ["Br", "24e", 0.2482, 0, 0]]}}, "values": {"formation_energy_eV_per_atom": -1.432, "energy_above_hull_meV_per_atom": 3, "band_gap_eV": 0.98, "gap_is_direct": true, "least_direct_gap_eV": 0.98, "density_g_per_cm3": 5.7, "volume_Å3_per_atom": 33.1, "magnetic_order": "none", "formation_energy_with_spin_orbit_eV_per_atom": -1.423, "band_gap_with_spin_orbit_eV": 0.9, "least_direct_gap_with_spin_orbit_eV": 0.9, "dimensions_of_bonding": 3, "is_polar": false, "nearest_neighbours_Å": {"Li–Br": 2.73, "Tl–Br": 2.76, "Fr–Br": 3.88}, "neighbours": {"Fr": "12 Br at 3.88 Å [FrBr₁₂ cuboctahedron]", "Li": "6 Br at 2.73 Å [LiBr₆ octahedron]", "Tl": "6 Br at 2.76 Å [TlBr₆ octahedron]", "Br": "1 Li at 2.73 Å, 1 Tl at 2.76 Å and 4 Fr at 3.88 Å"}, "lowest_mixture_of_other_formulas": [{"formula": "Fr3Tl2Br9", "space_group": "R-3c", "share_of_atoms": 0.7, "formation_energy_eV_per_atom": -1.268, "structure_is_by_analogy": true}, {"formula": "Fr3Li2Br5", "space_group": "Imm2", "share_of_atoms": 0.167, "formation_energy_eV_per_atom": -1.892, "structure_is_by_analogy": true}, {"formula": "LiBr", "space_group": "Fm-3m", "share_of_atoms": 0.133, "formation_energy_eV_per_atom": -1.736, "structure_is_from": "the Materials Project"}], "energy_above_that_mixture_meV_per_atom": 3}, "notes_on_the_results": {"notes": ["Through its 6 Br, Li shares corners with 6 Tl. Through its 6 Br, Tl shares corners with 6 Li. That count leaves out Fr.", "The formation energy is relative to bcc Fr (a calculated form, as the solid has never been made), bcc Li, hcp Tl and solid Br₂.", "The relaxed crystal is itself among the listed phases, one built by analogy with a form of Cs₂LiTlBr₆.", "No moments survive from a start with parallel spins.", "The band gap is direct, at Γ.", "At its size, the gap in r²SCAN+rVV10 is typically 20 to 40% too narrow, by our tests, and can be under half the real one."]}, "run_times": {"relaxation_and_ground_state": ["The learned potential PET-MAD, first guess at the structure, which DFT may not use (10 atoms): 13 s on 4 vCPUs (AMD EPYC).", "r²SCAN+rVV10 single point, 3 runs (10 atoms): from 11 s (5×5×5 k-mesh) to 36 s (3×3×3 k-mesh, spin-polarised) on 4 vCPUs (AMD EPYC), summing to 61 s.", "r²SCAN+rVV10 relaxation (10 atoms, 4×4×4 k-mesh, 4 steps): 32 s on 4 vCPUs (AMD EPYC).", "r²SCAN+rVV10 single point with band energies, 2 runs (10 atoms, 4×4×4 k-mesh): 14 s (bands at 32 k-points) and 21 s (bands at 2 k-points) on 4 vCPUs.", "r²SCAN+rVV10+SOC single point with band energies (10 atoms, 4×4×4 k-mesh, bands at 6 k-points): 30 s on 16 vCPUs (Intel Xeon).", "Together these used 17 vCPU-minutes."]}}